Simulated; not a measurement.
{"formula": "Hf3TiO8", "space_group": "P-1", "property": "vacancy", "of": {"defect": "Ti vacancy", "charge": 0}, "method": {"name": "r²SCAN supercell, relaxed in a fixed cell", "program": "dft", "known_error": "In 25 pure metals the vacancy's energy was 0.3 eV from the measured one on average and up to 1.1 eV off, and five vacancies other than O's in compounds with a gap were 0.2 to 1.1 eV too low; no alloy or metallic compound was checked, and of magnetic compounds only two oxides, whose O vacancies were 0.3 and 0.9 eV too high."}, "notes": ["It is in a supercell of 96 atoms that repeats every 10.5 Å.", "In the compound the chemical potential of Ti is at most its element's, and wherever it is lower, the vacancy costs less by as much.", "Only the neutral defect was calculated, though in a crystal with a gap a charged one may cost less.", "The values leave out spin–orbit coupling.", "The remaining notes are on the crystal's structure and ground state.", "In a wide-gap oxide of Ti, V, Nb, Ta, Mo or W, the gap in r²SCAN is typically 0 to 15% below the measured edge of absorption, by our tests."], "caution": "Some of these results are doubtful; see the notes after them.", "values": {"formation_energy_with_its_atom_put_in_its_element_eV": 13.56, "element_as": "ω-Ti (space group P6/mmm, lower in r²SCAN than its usual form)", "change_of_net_moment_muB": 0.0}, "structure": {"cell": {"a": 5.044, "b": 5.26, "c": 10.203, "alpha": 90.66, "beta": 90.83, "gamma": 99.17}, "sites": [["Hf", "2i", 0.2154, 0.2859, 0.4804], ["Hf", "2i", 0.2183, 0.2916, 0.9786], ["Hf", "2i", 0.2201, 0.794, 0.7704], ["Ti", "2i", 0.2484, 0.7938, 0.2731], ["O", "2i", 0.0391, 0.0346, 0.6243], ["O", "2i", 0.0505, 0.0217, 0.1219], ["O", "2i", 0.0613, 0.533, 0.6248], ["O", "2i", 0.0633, 0.5293, 0.1342], ["O", "2i", 0.4273, 0.6471, 0.407], ["O", "2i", 0.426, 0.6567, 0.9168], ["O", "2i", 0.4337, 0.137, 0.3383], ["O", "2i", 0.4449, 0.16, 0.8323]], "relaxed_in": "r²SCAN", "starting_structure": "an ordered model of a disordered alloy, made by putting other elements into a structure from the Materials Project or the Crystallography Open Database and relaxing it with the learned potential PET-OMat"}, "ground_state": {"method": "r²SCAN", "program": "dft", "energy_above_hull_meV_per_atom": 27, "magnetic_order": "none"}, "notes_on_the_results": {"notes": ["With no atom moved, it would take 18.75 eV in a run without spin, and perhaps far less with spin.", "Relaxing moves the nearest atoms: 5 O by between 1.06 Å inwards and 0.30 Å outwards. That counts only the distance from the site, and the whole move is up to 1.59 Å. The distances that shorten by 0.4 Å or more, to under 3.6 Å, are 1 O–O from 2.70 to 1.42 Å, 1 O–O from 2.47 to 1.46 Å, 1 Hf–O from 3.85 to 3.14 Å, 1 Hf–O from 4.46 to 3.29 Å, 1 Hf–O from 4.52 to 3.43 Å, 1 O–O from 3.84 to 2.80 Å and 1 more, which may include new bonds.", "The crystal's gap in r²SCAN is 3.32 eV, and the vacancy leaves no level deep in it, and no free electrons or holes. Its filled levels lie up to about 0.2 eV above the valence band.", "A learned potential (PET-OMat) gave DFT its first guess. It also pushed the atoms around this vacancy to look for other minima, and found 15 low ones, of which DFT took the four lowest. One of those led DFT to the form that counts. Such a search can miss a still lower one. Six further starting structures for DFT had a new bond or two between the vacancy's anions. Those gave no clearly lower form. Also relaxed: the same site from a starting structure with bonded anions, 0.72 eV higher (its largest move is O's 1.65 Å, its shortest new contact is O–O at 1.44 Å and its highest filled level lies about 0.4 eV above the valence band); the same site from another pushed guess, 0.92 eV higher (its largest move is O's 2.01 Å, its shortest new contact is O–O at 1.41 Å and its highest filled level lies about 0.6 eV above the valence band); the same site from another pushed guess, 0.97 eV higher (its largest move is O's 1.16 Å and its shortest new contact is O–O at 1.33 Å); the same site from a starting structure with bonded anions, 2.10 eV higher; the same site from the undistorted crystal, 2.18 eV higher; the same site from a starting structure with bonded anions, 2.37 eV higher; the same site from a starting structure with bonded anions, 3.00 eV higher; the same site from a starting structure with bonded anions, 3.11 eV higher."]}, "run_times": {"this_property": ["The learned potential PET-OMat, relaxations of a supercell with a vacancy (95 atoms, 1 defect position): 78 s on 16 vCPUs (Intel Xeon).", "r²SCAN relaxation in a fixed cell, 16 runs (8 k-points): from 88 s (96 atoms, 6 steps) to 6.8 min (95 atoms, spin-polarised, 15 steps) on 16 vCPUs (AMD EPYC), summing to 58 min.", "r²SCAN single point, 28 runs: from 12 s (24 atoms, 72 k-points) to 3.4 min (95 atoms, 8 k-points, spin-polarised) on 16 vCPUs (AMD EPYC), summing to 49 min.", "r²SCAN single point (24 atoms, 32 k-points): 17 s on 4 vCPUs (AMD EPYC).", "Together these used 29 vCPU-hours.", "Its runs, timed or not, include those on the perfect crystal, but not any shared ones behind its element's energy."]}}